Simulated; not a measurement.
{"formula": "Pd5GeP", "space_group": "P4/mmm", "property": "electric field gradients and quadrupole couplings", "method": {"name": "r²SCAN", "program": "dft", "known_error": "In our tests on 74 crystals, 83 quadrupole couplings of various elements lay typically 10% from the measured ones, and within 25% four times in five, though small ones can be far off."}, "notes": ["The gradients are for atoms at rest. Vzz is the tensor's principal value of largest size. A coupling is the size of eQVzz/h, for the isotope's tabulated quadrupole moment Q (Stone, IAEA, INDC(NDS)-0833, 2021). A site's number counts its element's sites in the structure's order."], "caution": "Some of these results are doubtful; see the notes after them.", "values": {"sites": {"Pd1": {"Vzz_1e21_V_per_m2": null}, "Pd2": {"Vzz_1e21_V_per_m2": null}, "Ge": {"Vzz_1e21_V_per_m2": 1.61, "asymmetry": 0.0, "Vzz_axis": "along c", "isotope": "73Ge", "quadrupole_coupling_size_MHz": 7.65, "highest_NQR_line_MHz": 1.27}, "P": {"Vzz_1e21_V_per_m2": 0.39, "asymmetry": 0.0}}}, "structure": {"cell": {"a": 3.899, "c": 6.858}, "sites": [["Pd", "1a", 0, 0, 0], ["Pd", "4i", 0, 0.5, 0.293], ["Ge", "1c", 0.5, 0.5, 0], ["P", "1b", 0, 0, 0.5]], "relaxed_in": "r²SCAN", "starting_structure": "a calculated one from the Alexandria database"}, "ground_state": {"method": "r²SCAN", "program": "dft", "energy_above_hull_meV_per_atom": 58, "magnetic_order": "none"}, "notes_on_the_results": {"notes": ["In 10²¹ V/m², Vzz comes out as −4.88 (asymmetry 0.00) at Pd1 and −2.51 (asymmetry 0.39) at Pd2. That isn't given as a value, since it's what is left of large parts that cancel, on which our codes have disagreed.", "By Löwdin's projections, Ge's p orbital along the axis of Vzz holds 0.92 electrons, and the two across it 0.91 each on average. These counts move charge from anions to cations, so they compare only between sites with like neighbours, and to about 0.03 electron. In our tests an imbalance of under 0.2 electron followed the gradient poorly.", "At P, a coarser mesh of k-points may change the gradient by up to a quarter, or by 0.04 × 10²¹ V/m² where it is small."]}, "run_times": {"this_property": ["r²SCAN single point with electric field gradients (7 atoms, 3,600 k-points): 14 s on 16 vCPUs (AMD EPYC).", "r²SCAN single point with electric field gradients (7 atoms, 1,728 k-points): 27 s on 4 vCPUs (AMD EPYC).", "r²SCAN single point (7 atoms, 810 k-points): 18 s on 4 vCPUs (AMD EPYC).", "Together these used 6.7 vCPU-minutes."]}}